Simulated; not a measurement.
{"formula": "Y2HfN3", "space_group": "P-3m1", "property": "electron–phonon coupling and superconductivity", "method": {"name": "Harmonic phonons and their coupling to the electrons by linear response in PBEsol, with spin–orbit coupling, and then the isotropic Eliashberg equations, with an assumed μ* of 0.13, the conventional value (arXiv:cond-mat/9604124), which we take at the phonons' root mean square energy", "program": "dft", "known_error": "In our tests on 11 heavy superconductors it gave 0.4 to 3.4 times the measured transition temperatures, and typically 0.8 times."}, "notes": ["The mesh of phonons stands for a supercell 14 Å wide. The electrons' smearing of 0.4 eV, with which the phonons were calculated, can hide a weak charge-density wave. For the sums over the Fermi surface, the phonons and their coupling were interpolated onto a much denser mesh.", "A transition temperature of zero means that none was found down to 0.1 K.", "Our own script gets the gap at 0 K, which is Δ and not 2Δ, from the isotropic transition by Mitrović's fit, the coherence length from that gap, and the penetration depth from λ and the plasma energy, as means over directions for a crystal without defects.", "It's in PBEsol since we don't run r²SCAN's linear response with spin–orbit coupling."], "caution": "Some of these results are doubtful; see the notes after them.", "structure": {"cell": {"a": 3.346, "c": 8.304}, "sites": [["Y", "2d", "1/3", "2/3", 0.3306], ["Hf", "1a", 0, 0, 0], ["N", "1b", 0, 0, 0.5], ["N", "2d", "1/3", "2/3", 0.8531]], "relaxed_in": "r²SCAN", "starting_structure": "a calculated one from the Open Quantum Materials Database"}, "values": {"electron_phonon_coupling_lambda": 0.36, "lambda_by_the_element_that_moves": {"Y": 0.1, "Hf": 0.06, "N": 0.2}, "three_lowest_branches_share_of_lambda_percent": 15, "most_strongly_coupled_share_of_the_zone_that_gives_half_of_lambda_percent": 40, "superconducting_temperature_K": 0.24, "superconducting_temperature_at_other_mu_star_K": {"0.10": 0.76, "0.16": 0}, "superconducting_temperature_anisotropic_K": 0.26, "superconducting_temperature_by_mcmillans_formula_K": 0.3, "superconducting_temperature_by_allen_and_dynes_formula_K": 0.3, "superconducting_gap_meV": 0.037, "london_penetration_depth_nm": 44, "coherence_length_nm": 3600, "sommerfeld_coefficient_with_phonon_enhancement_mJ_per_K2_per_mol_of_formula_units": 3.5, "states_of_both_spins_at_fermi_level_per_eV_per_atom": 0.18, "plasma_energy_eV": 5.3, "root_mean_square_fermi_speed_1e6_m_per_s": 0.88, "coupling_weighted_logarithmic_mean_phonon_energy_meV": 36, "coupling_weighted_root_mean_square_phonon_energy_meV": 45, "lambda_times_mean_square_phonon_energy_meV2": 720, "phonon_energy_below_which_half_of_lambda_lies_meV": 51, "highest_phonon_energy_meV": 70}, "ground_state": {"method": "r²SCAN", "program": "dft", "energy_above_hull_meV_per_atom": 9, "magnetic_order": "none"}, "notes_on_the_results": {"notes": ["The values aren't for the structure given, but for the one to which it relaxes again in PBEsol without spin–orbit coupling, where its volume is 2.1% smaller.", "The anisotropic transition temperature is from equations that let the gap vary over the Fermi surface, and follow the density of states away from the Fermi level. At a quarter of that temperature, the middle 90% of the states at the Fermi level have gaps of 0.031 to 0.046 meV, a spread of 39% of their mean. With a transition under 1 K, that spread is unsure, and isn't among the values.", "With an eighth of the points on the mesh for the Fermi surface, λ comes out within 1%, and the transition within 0.1 K. The full mesh's density of states is within 3% of the converged one. The phonons' own mesh wasn't refined. At q = (0, 0, 0.5) and q = (0.5, 0, 0.5) in the reciprocal axes of the cell that is given, where a distortion would double the primitive cell, the phonons are merely interpolated, so an instability there could be missed."]}, "run_times": {"this_property": ["PBEsol single point, 2 runs (6 atoms): 5 s (144 k-points) and 9 s (1,125 k-points) on 4 vCPUs (AMD EPYC).", "PBEsol relaxation (6 atoms, 605 k-points, 6 steps): 13 s on 4 vCPUs (AMD EPYC).", "PBEsol+SOC DFPT electron–phonon coupling with its ground state, Boltzmann resistivity and Eliashberg equations (6 atoms, 288 k-points, 36-point q-mesh, 7,776-point fine k- and q-mesh): 2.0 h on 60 vCPUs (Intel Xeon).", "Together these used 121 vCPU-hours."]}}